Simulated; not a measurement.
{"formula": "V3OF11", "space_group": "P1", "property": "orbital make-up of the electronic states", "method": {"name": "r²SCAN+U+rVV10 (U = 1 eV on V), with Löwdin's projections of the states", "program": "our DFT code", "known_error": "In our tests on eleven compounds of Cr to Ni, VASP's U, which acts on other orbitals than our DFT code's, gave the d states 1 to 9 points more of the valence edge, in one made the lowest empty state another band's, and moved the d states' centre up by up to 0.4 eV and the anion's p down by up to 0.6 in the five where those were compared, while another choice of orbitals often changes a share by 10 to 60% of itself."}, "notes": ["Our DFT code projects the states on free atoms' orbitals, made orthogonal by Löwdin's method, and our own script averages over energy, so counts and shares are approximate.", "A shell's centre is the mean energy of the middle 80% of its filled states, over all its element's atoms, and its marks are the means around their 10% and 90% points. Its count includes its share of the bonds, so a formally empty shell has one too.", "What a shell has below the lowest energy that is counted, as in the 2s bands of N, O and F, is left out, so its count can be short.", "Energies are from the valence-band top, and states are counted down to −12 eV. A shell may have gaps between its marks, so its centre is a mean and needn't be a level. Weight in a distant band can pull a mark far out, and the centre too.", "The U lowers the filled states of the shell that it acts on and raises the empty ones, so these figures depend on its size.", "The shares of the highest filled and the lowest empty state are means over any states that are degenerate with them. Those within 0.3 eV can differ, since a flatter band nearby can outweigh that state.", "The rest of the states lies in shells that aren't named, such as most elements' outer s, or in no orbital, as between the atoms. Most metals' empty p shells aren't projected on, so their neighbours' counts and shares take in part of that weight.", "The remaining notes are on the crystal's structure and ground state.", "In our tests on five chlorides and bromides, the gap in r²SCAN with a U was up to 1.5 eV too narrow. We have tested no fluoride, whose gap may be several eV too narrow.", "r²SCAN+U+rVV10 can choose the wrong magnetic order, or give one to a crystal that really has none.", "A U can give moments to a compound with one d electron that really has none, as it does the metal SrVO₃, and VO₂, whose ions really pair."], "caution": "The crystal's structure or ground state is in some doubt; see the notes after the results.", "values": {"filled_shells": {"V 3d": {"electrons_per_atom": 2.7, "centre_eV": -4.22, "lower_mark_eV": -6.1, "upper_mark_eV": -0.2}, "O 2p": {"electrons_per_atom": 4.5, "centre_eV": -3.47, "lower_mark_eV": -5.6, "upper_mark_eV": -1.9}, "F 2p": {"electrons_per_atom": 5.5, "centre_eV": -3.9, "lower_mark_eV": -5.8, "upper_mark_eV": -2.6}}, "shares_within_0.3_eV_of_the_valence_band_top_percent": {"V 3d": 74, "F 2p": 23, "O 2p": 2, "the rest": 2}, "shares_within_0.3_eV_of_the_conduction_band_bottom_percent": {"V 3d": 76, "F 2p": 21, "O 2p": 1, "the rest": 2}, "shares_of_the_highest_filled_state_percent": {"V 3d": 72, "F 2p": 23, "O 2p": 3, "the rest": 2}, "shares_of_the_lowest_empty_state_percent": {"V 3d": 78, "F 2p": 20, "O 2p": 1, "the rest": 1}, "other_spins_edge_below_the_valence_band_top_eV": 0.22, "other_spins_edge_above_the_conduction_band_bottom_eV": 0.09, "top_and_bottom_have_opposite_spins": false}, "structure": {"cell": {"a": 4.955, "b": 5.343, "c": 13.874, "alpha": 81.54, "beta": 89.98, "gamma": 89.99}, "sites": [["V", "1a", 0, 0, 0], ["V", "1a", 0.0216, 0.6921, 0.6685], ["V", "1a", 0.0545, 0.3033, 0.3395], ["V", "1a", 0.4862, 0.4706, 0.0063], ["V", "1a", 0.5218, 0.1922, 0.6685], ["V", "1a", 0.5409, 0.8325, 0.3332], ["O", "1a", 0.2216, 0.0464, 0.3691], ["O", "1a", 0.3192, 0.2137, 0.036], ["F", "1a", 0.1434, 0.0523, 0.8852], ["F", "1a", 0.1428, 0.3886, 0.2183], ["F", "1a", 0.1426, 0.7131, 0.5506], ["F", "1a", 0.2113, 0.3772, 0.7029], ["F", "1a", 0.2021, 0.694, 0.0353], ["F", "1a", 0.3385, 0.5267, 0.3687], ["F", "1a", 0.3323, 0.8775, 0.7025], ["F", "1a", 0.4001, 0.2152, 0.5507], ["F", "1a", 0.3987, 0.8848, 0.2183], ["F", "1a", 0.3989, 0.5552, 0.8849], ["F", "1a", 0.6438, 0.1727, 0.786], ["F", "1a", 0.6387, 0.8377, 0.4526], ["F", "1a", 0.6403, 0.5115, 0.1153], ["F", "1a", 0.7115, 0.5076, 0.6339], ["F", "1a", 0.7043, 0.8299, 0.9664], ["F", "1a", 0.736, 0.1565, 0.2998], ["F", "1a", 0.8051, 0.3238, 0.9668], ["F", "1a", 0.8364, 0.662, 0.2995], ["F", "1a", 0.8321, 0.0077, 0.6337], ["F", "1a", 0.8996, 0.3441, 0.4484], ["F", "1a", 0.9009, 0.6718, 0.7861], ["F", "1a", 0.9029, 1.0051, 0.1194]], "relaxed_in": "r²SCAN+U+rVV10 (U = 1 eV on V)", "starting_structure": "a calculated one from the Materials Project"}, "ground_state": {"method": "r²SCAN+U+rVV10", "program": "our DFT code", "energy_above_hull_meV_per_atom": 13, "magnetic_order": "ferrimagnetic", "kind_of_order_is_decided_in_this_method": false}, "notes_on_the_results": {"notes": ["The remaining notes are on the crystal's structure and ground state.", "Another structure of this formula, one from the Materials Project in space group Pc, lies 7 meV per atom below the crystal.", "The magnetic order is undecided, since the lowest states are too close to rank with confidence.", "The electrons with a U may settle in several states, and this is the lowest that a search found in this cell."]}, "run_times": {"this_property": ["Our DFT code, r²SCAN+U+rVV10 single point with density of states (30 atoms, 75 k-points, 484-point k-mesh for the density of states, spin-polarised): 13 min on 16 vCPUs (Intel Xeon)."]}}